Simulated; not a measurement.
{"material": "amorphous Zr₀.₇Ti₀.₃O₁.₄₅N₀.₃₆ on Si", "family": "amorphous insulators on silicon, germanium and other cubic channels", "design": {"channel": "Si", "host": "Zr", "guest": "Ti", "share": 0.3, "nitrogen": 0.2}, "what": "band alignment of amorphous Zr₀.₇Ti₀.₃O₁.₄₅N₀.₃₆ and Si(001), as the mean of 10 stacks", "method": "A stack is periodic, with two abrupt interfaces on Si(001), and has no native oxide, interlayer, hydrogen or fixed charge. The insulator has just enough extra anions to take the electrons of the faces' cut bonds. The insulator was melted and quenched between the faces by the learned potential PET-MAD, with every mass set to 25 u, under restraints that keep the channel whole, its back bonds free of anions, the anions apart and the film unpolarised. Then r²SCAN relaxed it for up to about eight steps at one k-point, with the channel's inner planes held, and lined up the two sides by the potentials at their atoms. The insulator's edges are medians over 6 cells of the glass alone, which PET-MAD quenched and r²SCAN relaxed. They are from PBE0 with 1/ε∞ of exact exchange, in one snapshot of PET-MAD's zero-point and 300 K vibrations. The channel's edges are HSE06's at r²SCAN's lattice, with the valence edge raised as spin–orbit coupling raises r²SCAN's. The code is our DFT code, but for the channel's lattice and spin–orbit shift and the glass's ε∞, which are VASP's. The optical permittivity is from r²SCAN in VASP.", "check_against_measurements": {"summary": "This method failed its check, against internal photoemission from one group on 12 channels and photoemission from seven groups on silicon. Between channels, a change in the insulator's conduction edge over the channel's valence edge was 0.68 eV off (root mean square), where 0.5 was allowed and predicting no change gives 0.70. A change of insulator was 0.69 eV off for electrons, against 0.64, and 0.87 for holes, against 0.92. Without silica, both were about twice as far off as predicting no change. Against internal photoemission, the conduction edges of insulators other than silica lay 0.5 eV too low on silicon, on average, and 0.5 eV too high on germanium. Barriers for holes were 0.7 eV too high on average, and Al₂O₃'s and HfO₂'s on silicon 0.9 to 2.3 eV too high. Nine of the alloy channels weren't compared, SiGe among them. The channel's gap, which the barrier for electrons subtracts, is unchecked, as are the density, the permittivity and the bonds.", "properties": {}}, "caveats": ["The potential feels no long-range field, and it sets where the ions near the interface end up, and so the interface's dipole. Melting eight pairs again in r²SCAN moved their mean barriers by up to 0.7 eV, and the standard errors leave that out.", "A stack has a gap if r²SCAN gives it over 0.3 eV at its one k-point. The others are averaged in, and the mean is unsound if they are the majority.", "By our own rule, a cell is partly crystallised if its cations' strongest Bragg peak is over half a perfect crystal's. Glassy ones have 0.15 to 0.4 of it, and some lie between.", "The hybrid's gaps of these glasses can miss those of real films by about 2 eV either way. Silica's is 9.9 eV against a measured 8.9 (Afanas'ev and Stesmans, 2000)."], "why_null": "On silicon, melts by this potential put the conduction edges of Al₂O₃, AlN and ZrO₂ 0.9 to 1.7 eV below those from internal photoemission, so such melts' barriers are left null where the cations are mostly Al or mostly Zr.", "against_photoemission": "This very pair wasn't compared. In the check's ZrO₂ on Si, the insulator's conduction edge over the channel's valence edge is 0.57 eV below the median of 3 series of measurements (whose values span 1.0 eV), and the barrier for holes is 0.30 eV above the median of 3 series of measurements (whose values span 0.6 eV). Nitrogen moves the valence edge, and this design may miss by another amount.", "percent_of_stacks_with_a_gap": 90.0, "channel_gap_ev": 1.117, "values": {"electron_barrier_ev": null, "hole_barrier_ev": null, "insulator_gap_ev": 3.906, "density_g_cm3": 4.899, "optical_permittivity": 5.354}, "standard_errors_of_sampling": {"electron_barrier_ev": null, "hole_barrier_ev": null, "insulator_gap_ev": 0.068, "density_g_cm3": 0.029, "optical_permittivity": 0.058}, "standard_deviation_between_stacks_ev": 0.23, "with_the_glass_edges_from": {"r2scan": {"electron_barrier_ev": null, "hole_barrier_ev": null}, "hse06": {"electron_barrier_ev": null, "hole_barrier_ev": null}, "dielectric_dependent_pbe0_at_rest": {"electron_barrier_ev": null, "hole_barrier_ev": null}}, "partly_crystallised_but_counted_with_the_rest": {"stacks": "0 of 10", "cells_of_the_glass": "0 of 6"}, "definitions": "The barrier for holes is the channel's valence edge less the insulator's, and that for electrons is the insulator's conduction edge less the channel's. By our own rule, the glass's valence edge passes over one filled level for every 20 anions, which in oxides usually puts it 0.2 to 0.7 eV under the highest, and with nitrogen can put it further. Its conduction edge passes over up to as many empty levels that are spread over fewer than ten atoms.", "run_times": ["r²SCAN and HSE06 on the channel's crystal in our DFT code (8 atoms): 26 s on 16 vCPUs (Intel Xeon).", "melt, quench and vibrations of the glass with PET-MAD, 6 runs (104 atoms): 1,707 to 2,319 s each on 4 vCPUs (AMD EPYC).", "r²SCAN relaxation of the glass in our DFT code, 6 runs (104 atoms): 176 to 435 s each on 16 vCPUs (AMD EPYC, Intel Xeon).", "levels of the glass in our DFT code, once with HSE06 and twice with dielectric-dependent PBE0, 6 runs (104 atoms): 239 to 404 s each on 16 vCPUs (AMD EPYC, Intel Xeon).", "melt and quench of the insulator on the channel with PET-MAD, 10 runs (215 atoms): 553 to 1,482 s each on 16 vCPUs (AMD EPYC, Intel Xeon).", "r²SCAN relaxation of the stack in our DFT code, 10 runs (215 atoms): 117 to 419 s each on 16 vCPUs (AMD EPYC, Intel Xeon)."]}